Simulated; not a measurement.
{"material": "amorphous Si₀.₆Ho₀.₄O₁.₈ on monolayer MoTe₂", "family": "amorphous insulators on monolayer channels", "design": {"channel": "MoTe2", "host": "Si", "guest": "Ho", "share": 0.4, "nitrogen": 0}, "what": "one cell of amorphous Si₀.₆Ho₀.₄O₁.₈", "formula": "Ho16O72Si24", "method": "Quenched from the melt with the learned potential PET-MAD, which also gave the vibrations, and relaxed with its cell in r²SCAN (our DFT code). The gap with vibrations is from one snapshot, so its difference from the gap at rest is noisy. A gap is at Γ. It passes over one filled level for every 20 anions, and up to as many empty ones that are spread over fewer than ten atoms. The optical permittivity is from r²SCAN in VASP.", "check_against_measurements": {"summary": "This method failed its check, against 20 barriers for holes by photoemission on MoS₂ and WS₂ of one or more layers. A change of insulator was 1.31 eV off (root mean square), where 0.5 was allowed and predicting no change gives 1.28. The values were 1.0 eV off, and the worst, one each of TiO₂ and ZnO, 2.5 eV. Three changes of channel on silica were 0.95 eV off, against 0.57. Six conduction edges by internal photoemission were from 0.4 eV too low to 1.4 eV too high. These figures are from before hydrogen was tethered to the anions in the melt. The channel's gap, which the barrier for electrons subtracts, is unchecked, as are the density, the permittivity and the bonds.", "properties": {}}, "known_limit": "Where our DFT code holds a lanthanide's 4f shell in the core, it uses pslibrary's PAW files with an added f projector. That projector was set by agreement with VASP, so a repeat in VASP isn't wholly independent.", "caveats": ["The learned potential treated Ho as Y. DFT has Ho with its 4f shell in the core, so the edges leave out any 4f levels.", "By our own rule, a cell is partly crystallised if its cations' strongest Bragg peak is over half a perfect crystal's. Glassy ones have 0.15 to 0.4 of it, and some lie between.", "The hybrid's gaps of these glasses can miss those of real films by about 2 eV either way. Silica's is 9.9 eV against a measured 8.9 (Afanas'ev and Stesmans, 2000)."], "quench_ps": 14.1, "partly_crystallised": false, "density_g_cm3": 4.796, "optical_permittivity_zz": 2.74, "gap_ev": {"r2scan": 4.782, "hse06": 5.883, "dielectric_dependent_pbe0": 7.758, "dielectric_dependent_pbe0_with_vibrations": 7.557}, "cations": {"Ho": {"anions_around": 6.75, "median_bond_angstrom": 2.302}, "Si": {"anions_around": 4.0, "median_bond_angstrom": 1.626}}, "largest_force_left_ev_angstrom": 0.031, "structure_from_learned_potential": {"lattice_angstrom": [[11.696, 0.0, 0.0], [0.0, 11.696, 0.0], [0.0, 0.0, 11.696]], "sites_fractional": [["Ho", 0.9732, 0.6089, 0.8695], ["O", 0.0265, 0.7825, 0.9258], ["Si", 0.2247, 0.7192, 0.1545], ["O", 0.8977, 0.735, 0.5482], ["Si", 0.713, 0.5474, 0.4452], ["Ho", 0.6167, 0.7349, 0.3084], ["Ho", 0.3022, 0.2405, 0.2429], ["O", 0.6723, 0.3468, 0.7798], ["O", 0.9882, 0.1266, 0.6665], ["O", 0.2414, 0.4812, 0.7236], ["O", 0.9516, 0.1049, 0.4365], ["Si", 0.434, 0.9183, 0.4851], ["Si", 0.0758, 0.2024, 0.7447], ["O", 0.0863, 0.9116, 0.7454], ["O", 0.6745, 0.8249, 0.9254], ["O", 0.8792, 0.9529, 0.5743], ["O", 0.477, 0.5992, 0.3078], ["Si", 0.6875, 0.218, 0.8211], ["O", 0.1053, 0.986, 0.5248], ["Ho", 0.4645, 0.4752, 0.4715], ["O", 0.6502, 0.4307, 0.4002], ["O", 0.1585, 0.2107, 0.1111], ["Ho", 0.2295, 0.8413, 0.6565], ["Si", 0.7481, 0.769, 0.0332], ["O", 0.5284, 0.4109, 0.9245], ["O", 0.4101, 0.1487, 0.8067], ["O", 0.2824, 0.3437, 0.8835], ["O", 0.8543, 0.4424, 0.925], ["O", 0.2518, 0.722, 0.0198], ["O", 0.1863, 0.6685, 0.6172], ["Si", 0.0217, 0.2018, 0.1368], ["Si", 0.2427, 0.476, 0.867], ["O", 0.414, 0.2711, 0.0803], ["O", 0.1585, 0.2698, 0.6556], ["O", 0.9807, 0.324, 0.4804], ["Si", 0.9876, 0.8815, 0.8342], ["Ho", 0.83, 0.0154, 0.2957], ["O", 0.1816, 0.9788, 0.066], ["Si", 0.253, 0.9654, 0.1826], ["O", 0.605, 0.6239, 0.4953], ["O", 0.0187, 0.2515, 0.2682], ["O", 0.9458, 0.0826, 0.1343], ["Si", 0.8364, 0.8324, 0.6306], ["Ho", 0.7784, 0.0504, 0.0146], ["O", 0.7735, 0.6265, 0.3479], ["O", 0.8246, 0.6662, 0.9784], ["Ho", 0.5423, 0.0097, 0.2363], ["Si", 0.5689, 0.443, 0.7931], ["Si", 0.3871, 0.5308, 0.2303], ["Si", 0.4325, 0.1751, 0.4474], ["O", 0.4817, 0.866, 0.3679], ["Ho", 0.6586, 0.2866, 0.2703], ["O", 0.1284, 0.7964, 0.4138], ["O", 0.6979, 0.1125, 0.1767], ["Si", 0.339, 0.706, 0.9153], ["Si", 0.9421, 0.2383, 0.3859], ["Ho", 0.0116, 0.8904, 0.0904], ["O", 0.7028, 0.8176, 0.6305], ["Si", 0.984, 0.042, 0.5585], ["O", 0.9426, 0.8776, 0.2735], ["O", 0.4543, 0.2803, 0.5332], ["O", 0.27, 0.603, 0.2143], ["O", 0.7955, 0.5274, 0.5551], ["O", 0.467, 0.7521, 0.9528], ["O", 0.3447, 0.5679, 0.8941], ["O", 0.3553, 0.0586, 0.1821], ["O", 0.8119, 0.2286, 0.3437], ["O", 0.2942, 0.9247, 0.478], ["O", 0.4101, 0.613, 0.6054], ["O", 0.8117, 0.2131, 0.8856], ["O", 0.5479, 0.9402, 0.0663], ["O", 0.9976, 0.3027, 0.8085], ["O", 0.6857, 0.9084, 0.305], ["O", 0.8877, 0.8118, 0.7587], ["Si", 0.2811, 0.5724, 0.6189], ["O", 0.4346, 0.4996, 0.1027], ["O", 0.6109, 0.15, 0.9237], ["Si", 0.9154, 0.5973, 0.5675], ["Si", 0.1697, 0.9248, 0.4151], ["O", 0.121, 0.513, 0.9153], ["O", 0.9712, 0.5547, 0.6866], ["O", 0.1503, 0.137, 0.8374], ["O", 0.2701, 0.4719, 0.5197], ["O", 0.3687, 0.4107, 0.2988], ["O", 0.514, 0.951, 0.8432], ["O", 0.6226, 0.3837, 0.1119], ["O", 0.6329, 0.1271, 0.7275], ["O", 0.3005, 0.176, 0.4113], ["O", 0.8123, 0.878, 0.0871], ["O", 0.1697, 0.994, 0.2945], ["Ho", 0.2721, 0.1637, 0.965], ["Si", 0.5437, 0.8667, 0.9526], ["O", 0.9303, 0.9802, 0.914], ["O", 0.6239, 0.5689, 0.8085], ["O", 0.5063, 0.1911, 0.3254], ["O", 0.3111, 0.774, 0.8023], ["Ho", 0.9857, 0.7152, 0.34], ["O", 0.6641, 0.6938, 0.1159], ["Ho", 0.3418, 0.2952, 0.6939], ["Ho", 0.6938, 0.5316, 0.9942], ["Si", 0.9105, 0.317, 0.9148], ["Ho", 0.0892, 0.4302, 0.5738], ["O", 0.2926, 0.8327, 0.204], ["O", 0.0014, 0.5639, 0.4648], ["O", 0.9574, 0.2805, 0.0398], ["O", 0.0882, 0.7277, 0.1734], ["Ho", 0.5589, 0.7133, 0.6633], ["O", 0.4769, 0.0521, 0.496], ["O", 0.4776, 0.4228, 0.6969], ["Si", 0.5308, 0.0853, 0.8193], ["Si", 0.4917, 0.3814, 0.0561], ["O", 0.4478, 0.8523, 0.6044]]}, "structure_after_r2scan": {"lattice_angstrom": [[11.645, -0.12, 0.489], [-0.12, 11.52, 0.078], [0.489, 0.078, 11.548]], "sites_fractional": [["Ho", 0.9808, 0.6144, 0.8624], ["O", 0.0268, 0.7851, 0.9353], ["Si", 0.2272, 0.7224, 0.1377], ["O", 0.8891, 0.7314, 0.5537], ["Si", 0.7087, 0.5525, 0.4392], ["Ho", 0.6153, 0.7388, 0.3048], ["Ho", 0.2927, 0.2456, 0.2389], ["O", 0.6859, 0.347, 0.7633], ["O", 0.9929, 0.1205, 0.6708], ["O", 0.2542, 0.4766, 0.7312], ["O", 0.948, 0.1041, 0.4389], ["Si", 0.4274, 0.9172, 0.4738], ["Si", 0.0825, 0.1976, 0.7426], ["O", 0.1175, 0.9158, 0.7626], ["O", 0.6924, 0.8396, 0.9302], ["O", 0.8628, 0.9552, 0.5903], ["O", 0.4682, 0.6071, 0.3021], ["Si", 0.6954, 0.2195, 0.8172], ["O", 0.0859, 0.966, 0.5252], ["Ho", 0.452, 0.4847, 0.4602], ["O", 0.6433, 0.4391, 0.3887], ["O", 0.1524, 0.2171, 0.1158], ["Ho", 0.2559, 0.834, 0.6756], ["Si", 0.7555, 0.77, 0.0344], ["O", 0.5285, 0.3952, 0.91], ["O", 0.4148, 0.1461, 0.8066], ["O", 0.2771, 0.3394, 0.8924], ["O", 0.8539, 0.4455, 0.9223], ["O", 0.2537, 0.739, 0.9978], ["O", 0.1728, 0.6695, 0.6628], ["Si", 0.0129, 0.2084, 0.1377], ["Si", 0.2428, 0.4735, 0.8768], ["O", 0.4066, 0.2706, 0.0761], ["O", 0.1711, 0.2655, 0.6477], ["O", 0.9628, 0.3211, 0.4921], ["Si", 0.0004, 0.8851, 0.8399], ["Ho", 0.8253, 0.0165, 0.3038], ["O", 0.1878, 0.9865, 0.0685], ["Si", 0.258, 0.9657, 0.1821], ["O", 0.5986, 0.633, 0.4861], ["O", 0.9931, 0.2652, 0.2674], ["O", 0.9447, 0.0825, 0.1393], ["Si", 0.8344, 0.8267, 0.6481], ["Ho", 0.7737, 0.0434, 0.0161], ["O", 0.7808, 0.6334, 0.3413], ["O", 0.8264, 0.6656, 0.972], ["Ho", 0.5394, 0.0194, 0.2439], ["Si", 0.5797, 0.4412, 0.7801], ["Si", 0.3908, 0.5354, 0.2183], ["Si", 0.4202, 0.184, 0.4359], ["O", 0.466, 0.8607, 0.3522], ["Ho", 0.6655, 0.2905, 0.2642], ["O", 0.1328, 0.7753, 0.4087], ["O", 0.704, 0.1157, 0.1803], ["Si", 0.3631, 0.6987, 0.916], ["Si", 0.9233, 0.2394, 0.3957], ["Ho", 0.013, 0.8956, 0.0969], ["O", 0.7012, 0.8024, 0.6729], ["Si", 0.9746, 0.0393, 0.5607], ["O", 0.9411, 0.8777, 0.283], ["O", 0.4393, 0.2853, 0.5267], ["O", 0.2778, 0.6021, 0.1829], ["O", 0.7789, 0.5257, 0.5519], ["O", 0.4811, 0.7472, 0.9705], ["O", 0.3497, 0.5586, 0.9097], ["O", 0.3593, 0.0631, 0.1794], ["O", 0.7916, 0.2205, 0.3676], ["O", 0.2856, 0.9146, 0.4911], ["O", 0.3927, 0.6245, 0.5863], ["O", 0.8135, 0.214, 0.8844], ["O", 0.5642, 0.9441, 0.0755], ["O", 0.004, 0.3076, 0.7986], ["O", 0.676, 0.9153, 0.3179], ["O", 0.9115, 0.8107, 0.7596], ["Si", 0.266, 0.5746, 0.6232], ["O", 0.4652, 0.5004, 0.0971], ["O", 0.6078, 0.1545, 0.9247], ["Si", 0.9022, 0.5903, 0.5696], ["Si", 0.1659, 0.9069, 0.422], ["O", 0.1183, 0.516, 0.921], ["O", 0.9503, 0.5442, 0.6888], ["O", 0.1514, 0.1397, 0.84], ["O", 0.2461, 0.4849, 0.5188], ["O", 0.3576, 0.4167, 0.2921], ["O", 0.5166, 0.95, 0.8561], ["O", 0.6313, 0.3671, 0.0933], ["O", 0.6456, 0.1236, 0.7266], ["O", 0.2891, 0.1772, 0.4075], ["O", 0.8171, 0.8743, 0.0978], ["O", 0.175, 0.9841, 0.3023], ["Ho", 0.2679, 0.1576, 0.9674], ["Si", 0.5561, 0.8679, 0.9624], ["O", 0.9352, 0.9854, 0.9155], ["O", 0.6268, 0.5706, 0.8052], ["O", 0.5, 0.2102, 0.3113], ["O", 0.3742, 0.7523, 0.7873], ["Ho", 0.9831, 0.7093, 0.3392], ["O", 0.6611, 0.6926, 0.1158], ["Ho", 0.3462, 0.2975, 0.7031], ["Ho", 0.6874, 0.5352, 0.9848], ["Si", 0.911, 0.3202, 0.9114], ["Ho", 0.073, 0.4199, 0.5836], ["O", 0.2988, 0.8318, 0.188], ["O", 0.9969, 0.5574, 0.4668], ["O", 0.9551, 0.2822, 0.0355], ["O", 0.0903, 0.7289, 0.1687], ["Ho", 0.5433, 0.7105, 0.6648], ["O", 0.4695, 0.0548, 0.4648], ["O", 0.4906, 0.4314, 0.6845], ["Si", 0.5354, 0.0856, 0.8228], ["Si", 0.5002, 0.3711, 0.0478], ["O", 0.4571, 0.8619, 0.5944]]}, "run_times": ["r²SCAN and HSE06 on the channel in our DFT code, 2 runs (3 to 12 atoms): 17 to 235 s each on 16 vCPUs (AMD EPYC, Intel Xeon).", "melt, quench and vibrations of the glass with PET-MAD, 6 runs (112 atoms): 2,403 to 2,603 s each on 4 vCPUs (AMD EPYC).", "r²SCAN relaxation of the glass in our DFT code, 6 runs (112 atoms): 119 to 552 s each on 16 vCPUs (AMD EPYC, Intel Xeon).", "levels of the glass in our DFT code, once with HSE06 and twice with dielectric-dependent PBE0, 6 runs (112 atoms): 223 to 451 s each on 16 vCPUs (AMD EPYC, Intel Xeon).", "melt and quench of the film with PET-MAD, 16 runs (166 atoms): 2,408 to 3,387 s each on 4 vCPUs (AMD EPYC).", "relaxation of the sheet on the film with PET-MAD and D3, 16 runs (202 atoms): 438 to 1,472 s each on 4 vCPUs (AMD EPYC).", "r²SCAN+rVV10 relaxation of the stack in our DFT code, 16 runs (202 atoms): 120 to 511 s each on 16 vCPUs (AMD EPYC, Intel Xeon)."]}